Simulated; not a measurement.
{"property": "binding of a point defect to a dislocation", "host": "ZnSe", "host_structure": "zinc-blende", "dislocation": "30° Shockley partial", "burgers_vector": "1/6⟨112⟩, 2.31 Å long", "line": "⟨110⟩", "glide_plane": "{111}", "core": "Zn core", "form": "glide set, unreconstructed", "defect": "interstitial Cl", "series": ["Interstitials at the 30° Shockley partial (Zn core) in ZnSe, by defect", "Interstitial Cl at the dislocations of ZnSe, by dislocation"], "definition": "The defect's energy in the perfect crystal less that at its best place found at the core, each over the same cell without it, so that a positive value means attraction. The defect is defined by the atoms added and removed, and may take any shape. The main value has the Fermi level at the middle of each method's own gap, and on each side the charge that HSE06 makes stable there, among those found. The cores' own bands keep their filling.", "cell": "A periodic cell of 576 atoms, 16.0 Å long along the line, has two straight dislocations of opposite sign, joined by a ribbon of intrinsic stacking fault. Each lies 19 Å from the nearest other, and the cell was strained to cancel its mean stress, except along the line. The two cores are chemically unlike, and can carry opposite charges, which shifts each one's electrostatic potential. One dislocation takes the defect.", "method": "Plane-wave PAW DFT in our DFT code, at 0 K, with no vibrations or spin–orbit coupling. Every run has a cutoff of 330 eV (the middle of its fade, and below the program's default for many elements), with our DFT code's larger frozen core for Se, and Gaussian smearing of 0.01 eV. r²SCAN relaxed the structures, at its own lattice. The values in HSE06 and a dielectric-dependent r²SCAN hybrid (15.6% exact exchange, which is 1/ε∞ in r²SCAN) are single points on those. Each supercell's energy follows our DFT code's search for lower electronic states, magnetic ones included. The reference is a perfect supercell of 576 atoms with the same length along the line. Forces are under 0.02 eV/Å, at the k-point (¼, ¼, ¼). Charged cells have Kumagai and Oba's correction, with r²SCAN's static permittivity (a mean of 9.5), and the two cells are aligned by the potential at the atoms farthest from the cores. A charge counts only where our own test finds its carriers bound to the defect, and not spread through the cell or along a core. A carrier that only a hybrid's own relaxation would trap is missed.", "search": "At the core the learned potential PET-MAD made 96 relaxations, from unlike hollows and other places and from random leaps. At each charge of the main search another learned potential relaxed 76 starts. DFT relaxed 22 structures: the lowest of those, and at other charges its own lowest and some with a bond opened. The perfect crystal was searched likewise, with 15 in DFT.", "known_errors": "This kind of calculation missed its small check against measurements. In Si, r²SCAN binds neutral O 44% and neutral B 90% more strongly than measured, and neutral Au 53% more weakly, though measurements average over sites. A weaker check of sites, mostly against images of nitride alloys, passed with 9 of 10: in eight cases in GaN, AlN and diamond (four from one experiment) r²SCAN puts the solute on the observed side of the core, as its size alone would, and in GaN it picks the dislocation that gathers more Al, but not the one that gathers more Mg. Binding energies in other hosts, and the charge levels, are unchecked. In 15 repeats, a cell with 1.8 times the atoms changed r²SCAN's binding by 0.025 eV (3%) on average, and by up to 0.08 eV (20%) for a charged dopant in GaAs. In 5, a longer line changed it by 0.016 eV (1%) on average. In 29 random cases, two searches from different seeds, one twice as wide and neither with exchanges of atoms, gave main values within 0.05 eV in 25. For a vacancy and an interstitial in SiC they differed by 0.6 and 0.7 eV (19 and 66%). In 6 cases the energy at some charge differed by over 0.1 eV, so the other charges and the levels are less sure. On 67 bindings in 14 semiconductors, r²SCAN in VASP differed by 0.024 eV (2%) on average, and at most by 0.18 eV (43%), for Cu in InP. That leaves out five in which VASP ended in another spin state, and those in which it gave no value. In 58 tests of r²SCAN, PBEsol and RPBE on small cells, these settings gave forces within 0.5% of those at 600 eV with the default cores.", "doubts": ["A charged defect's binding here includes the electrostatic potential of a charged line, which depends on the distance to the other core, and in a real crystal on its screening."], "charge": {"at_the_core": -1, "in_the_perfect_crystal": 1}, "binding_energy_eV": {"r²SCAN": 2.38, "HSE06": 2.16, "dielectric-dependent r²SCAN hybrid": 2.36}, "agreement": "All find attraction. They span 0.22 eV, or 10% of their mean size.", "by_charge": {"+3": {"r²SCAN at the core": "leaves holes in a band", "r²SCAN in the perfect crystal": "leaves holes in a band"}, "+1": {"r²SCAN at the core": "2 Zn at 2.28–2.43 Å, 0.0 μB", "r²SCAN in the perfect crystal": "3 Zn + 1 Se at 2.41–2.76 Å, 0.0 μB", "binding_eV": {"r²SCAN": 0.76, "HSE06": 0.68}}, "0": {"r²SCAN at the core": "leaves holes in a band", "r²SCAN in the perfect crystal": "2 Zn + 1 Se at 2.26–2.63 Å, 1.0 μB"}, "−1": {"r²SCAN at the core": "2 Zn at 2.32–2.35 Å, 0.0 μB", "r²SCAN in the perfect crystal": "4 Zn at 2.42 Å, 0.0 μB", "binding_eV": {"r²SCAN": 2.42, "HSE06": 2.44}}, "−2": {"r²SCAN at the core": "2 Zn at 2.26–2.45 Å, 1.0 μB, but not stable while the clean core is neutral, so the core itself may hold these carriers", "r²SCAN in the perfect crystal": "not calculated"}, "−3": {"r²SCAN at the core": "3 Zn at 2.34–2.84 Å, 0.0 μB, but not stable while the clean core is neutral, so the core itself may hold these carriers", "r²SCAN in the perfect crystal": "not calculated"}}, "charge_levels": {"about": "Transitions between the charges that count, in eV above the perfect crystal's valence edge, so with no shallow, hydrogen-like ones. HSE06 has only the charges that r²SCAN makes stable, or nearly so, in or near its gap, at the core or in the crystal. The core's are given only within the window in which the clean core stays neutral, as judged by the clean array's bands and by opening or forming a bond to trap two carriers, with like trials of one.", "r²SCAN": {"crystal's_gap": 1.88, "in_the_perfect_crystal": {"+1/−1": 0.96}, "window": [0.57, 1.56], "at_the_core": "none found", "binding_eV_with_the_Fermi_level_at_the_window's_ends": [1.65, 2.42]}, "HSE06": {"crystal's_gap": 2.42, "in_the_perfect_crystal": {"+1/−1": 1.35}, "window": [0.62, 2.0], "at_the_core": "none found", "binding_eV_with_the_Fermi_level_at_the_window's_ends": [0.98, 2.44]}}, "by_place": {"about": "r²SCAN's binding at each unlike place that it relaxed, with the charge −1 there and in the perfect crystal.", "columns": ["x from the core's middle (Å)", "y", "the clean site's volume (% over the crystal's)", "nearest atoms", "binding (eV)"], "rows": [[0.1, -1.2, 7.0, "2 Zn at 2.32–2.35 Å", 2.42], [-0.8, -0.4, 6.1, "3 Zn at 2.26–2.52 Å", 2.4], [-2.6, -0.5, 2.9, "3 Zn at 2.26–2.51 Å", 2.36]]}, "structures_in_r²SCAN": {"about": "Of the main states. Atoms are given in Å from the guest, with z along the line, and at the core y normal to {111}. The crystal's nearest neighbours are 2.45 Å apart. An interstitial's clean site is the six nearest atoms of the clean cell. A Löwdin charge depends on its basis, and suits only a comparison of the two places.", "clean_core": {"period_ang": 4.01, "in_8.01_ang_of_line": {"rings_of_3_4_5_or_7_atoms": {}, "atoms_without_their_four_usual_neighbours": {"Zn bonded to 3 Se": 2}}, "shortest_and_longest_bonds_ang": {"Zn–Se": [2.36, 2.52]}, "least_and_greatest_bond_angle_deg": [94, 125]}, "at_the_core": {"ang_from_the_core's_middle": 1.2, "side": "away from the extra half-plane (stretched)", "clean_site's_Voronoi_volume_percent_over_the_crystal's": 7.0, "electron's_potential_energy_at_the_clean_site_over_the_far_atoms'_eV": -0.65, "nearest_atoms": "2 Zn at 2.32–2.35 Å", "host_atoms_that_moved_over_0.3_bonds": 0, "Lowdin_charge_e": -0.67, "moment_added_to_the_cell_muB": 0.0, "charge_correction_eV": 0.08, "atoms": ["Cl 0.00 0.00 0.00", "Zn -0.23 1.24 -1.94", "Zn 0.10 1.20 2.02", "Se 2.33 0.26 1.89", "Se -2.45 0.30 -1.75", "Zn -1.87 -2.13 -1.13", "Zn 1.76 -2.17 1.34", "Se -0.61 -3.01 0.95", "Se 2.00 0.34 -2.50", "Se -2.10 0.30 2.59", "Zn 3.15 1.07 -0.33", "Zn -3.29 1.08 0.45", "Zn 1.78 -2.12 -2.72", "Zn -1.85 -2.17 2.86", "Se -0.08 3.64 -1.90", "Se -0.03 3.62 2.12", "Se 2.92 -2.97 -0.69", "Se -0.58 -2.90 -3.06"]}, "in_the_perfect_crystal": {"nearest_atoms": "3 Zn + 1 Se at 2.41–2.76 Å", "host_atoms_that_moved_over_0.3_bonds": 2, "Lowdin_charge_e": -0.59, "moment_added_to_the_cell_muB": 0.0, "charge_correction_eV": 0.07, "atoms": ["Cl 0.00 0.00 0.00", "Zn -1.20 0.24 2.07", "Zn -1.09 0.13 -2.33", "Zn 2.58 0.12 -0.23", "Se 0.75 -2.34 -1.27", "Se -1.09 2.64 1.90", "Se -1.05 2.57 -2.20", "Se 2.44 2.55 -0.19", "Zn -0.21 -3.66 0.36", "Se 0.10 -0.77 3.84", "Se -3.39 -0.77 1.86", "Zn 1.27 3.35 1.83", "Se -3.33 -0.77 -2.13", "Zn -2.22 3.36 -0.17", "Se 3.53 -0.78 1.81", "Zn 1.28 3.36 -2.20", "Se 0.13 -0.72 -4.26", "Se 3.66 -0.73 -2.25"]}}, "run_times": ["r²SCAN relaxation of the host alone in the dipole's cell, with a search for lower electronic states, in our DFT code (576 atoms): 45 s on one H100.", "a search of a defect's sites and shapes, with the learned potential PET-MAD, 2 runs (576 atoms): 228 to 346 s each on 16 vCPUs (Intel Xeon).", "r²SCAN relaxation of the defect in the dipole's cell, with a search for lower electronic states, in our DFT code, 22 runs (577 atoms): 46 to 311 s each on one H100.", "relaxations with a learned potential, and not DFT, 11 runs (577 atoms): 8 to 29 s each on one shared H100.", "r²SCAN relaxation of the host after the guest has left, in the dipole's cell, with a search for lower electronic states, in our DFT code, 5 runs (576 atoms): 48 to 66 s each on one H100.", "HSE06 single point of the defect in the dipole's cell, with a search for lower electronic states, in our DFT code, 4 runs (577 atoms): 102 to 105 s each on one H100.", "HSE06 single point of the host alone in the dipole's cell, with a search for lower electronic states, in our DFT code (576 atoms): 102 s on one H100.", "r²SCAN relaxation of carriers that the clean core traps, in the dipole's cell, with a search for lower electronic states, in our DFT code, 6 runs (576 atoms): 46 to 294 s each on one H100.", "HSE06 single point of carriers that the clean core traps, in the dipole's cell, with a search for lower electronic states, in our DFT code (576 atoms): 100 s on one H100.", "dielectric-dependent r²SCAN hybrid single point of the defect in the dipole's cell, with a search for lower electronic states, in our DFT code (577 atoms): 139 s on one H100.", "dielectric-dependent r²SCAN hybrid single point of the host alone in the dipole's cell, with a search for lower electronic states, in our DFT code (576 atoms): 134 s on one H100.", "r²SCAN relaxation of the host alone in the perfect supercell, with a search for lower electronic states, in our DFT code (576 atoms): 46 s on one H100.", "r²SCAN relaxation of the defect in the perfect supercell, with a search for lower electronic states, in our DFT code, 15 runs (577 atoms): 43 to 156 s each on one H100.", "HSE06 single point of the defect in the perfect supercell, with a search for lower electronic states, in our DFT code, 2 runs (577 atoms): 98 to 99 s each on one H100.", "HSE06 single point of the host alone in the perfect supercell, with a search for lower electronic states, in our DFT code (576 atoms): 96 s on one H100.", "dielectric-dependent r²SCAN hybrid single point of the defect in the perfect supercell, with a search for lower electronic states, in our DFT code (577 atoms): 138 s on one H100.", "dielectric-dependent r²SCAN hybrid single point of the host alone in the perfect supercell, with a search for lower electronic states, in our DFT code (576 atoms): 143 s on one H100."]}